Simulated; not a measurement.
{"formula": "Rh6GaAl5", "space_group": "Cmmm", "property": "optical response and colour of a metal", "method": {"name": "r²SCAN", "program": "dft", "known_error": "In our tests on 21 metals, its reflectance near 633 nm missed the measured one by 4 percentage points in the median, but by 19 to 28 in copper, TiN and AuAl₂, and in an earlier test by 38 in VN."}, "notes": ["The spectrum is that of independent particles, without local fields or spin–orbit coupling. The free electrons' damping isn't calculated, but taken as 0.1 eV. The transitions between bands are smeared by 0.1 eV, and their lifetimes, which would smooth peaks and dips, are left out.", "A reflectance is a flat surface's at normal incidence, and the colour is that of its mirror reflection in daylight. They and ε are means over polarisations. The film is free-standing and has that mean ε, and the sunlight is AM1.5G. The sphere is far smaller than the wavelength, and a value for a range is a mean over photon energy.", "The lowest plasmon is taken as the first energy at which ε₁ rises through zero with an ε₂ under 2, or under 5 if that zero is sharp. The strongest peak of energy loss can lie far higher. Over 8 eV ε₁ often grazes zero, so the plasmon can be many eV wide, and another zero could have counted. Its energy hasn't been tested against measurement."], "structure": {"cell": {"a": 4.219, "b": 12.656, "c": 5.957}, "sites": [["Rh", "4k", 0, 0, 0.2506], ["Rh", "8n", 0, 0.3331, 0.2504], ["Ga", "2b", 0.5, 0, 0], ["Al", "2c", 0.5, 0, 0.5], ["Al", "4i", 0, 0.1676, 0], ["Al", "4j", 0, 0.1669, 0.5]], "relaxed_in": "r²SCAN", "starting_structure": "a calculated one from the Alexandria database"}, "values": {"unscreened_plasma_energy_of_free_electrons_eV": 4.91, "least_unscreened_plasma_energy_over_polarisations_eV": 4.79, "polarisation_of_plasmon_and_onset": "none, as they are those of the mean ε", "lowest_plasmon_eV": 19.8, "interband_onset_eV": null, "reflectance_percent": {"450 nm": 43, "550 nm": 43, "633 nm": 46, "650 nm": 47}, "permittivity_at_633_nm": {"ε1": 1.5, "ε2": 14}, "interband_ε2": {"0.5 eV": 13, "0.75 eV": 21, "1 eV": 20, "1.25 eV": 19, "1.5 eV": 17, "2 eV": 13, "3 eV": 12, "5 eV": 4.9}, "colour_CIELAB": {"L*": 72, "a*": 2, "b*": 1, "C*": 2}, "sunlight_absorbed_by_an_opaque_piece_percent": 48, "daylight_through_a_10_nm_film_percent": 33, "width_of_hyperbolic_range_eV": 0.0, "absorption_of_a_small_sphere_in_water_um2_per_um3": {"400 to 700 nm": 17, "700 to 1350 nm": 7.6}, "mean_interband_ε2_from_800_to_2500_nm": 19}, "ground_state": {"method": "r²SCAN", "program": "dft", "energy_above_hull_meV_per_atom": 1, "magnetic_order": "none"}, "notes_on_the_results": {"notes": ["The free electrons' plasma energy is 4.91 eV (5.0 along a, 4.9 along b and 4.8 along c). The mean ε₁ first rises through zero at 1.61 eV, but with an ε₂ of 17 that is too damped to count as a plasmon. The lowest zero that is sharp, or has little loss, is the plasmon at 19.80 eV.", "Up to 8 eV, the mean ε₂ of the transitions between bands has local peaks of 21 at 0.9 eV and 11 at 6.4 eV. It is already over 1 at 0.3 eV, the lowest energy that is looked at, so no onset is given. A clear window, in which it stays under 1 just above the plasmon, is looked for only where the plasmon lies under 5 eV.", "Between 0.5 and 5 eV, a small sphere of it in water absorbs with its most prominent peak at 4.68 eV, where its cross-section for each volume is 61 μm² per μm³ and ε is 0.13 + 5.9i. The sphere's plasmon needs ε₁ near −3.5 and a small ε₂."]}, "run_times": {"this_property": ["r²SCAN single point with independent-particle optics (12 atoms, 420 k-points, 210-point k-mesh for the optics, 148 bands, k·p interpolation between the k-points): 4.1 min on 4 vCPUs (AMD EPYC)."]}}